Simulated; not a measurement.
{"formula": "Ag2SnTe2Se", "space_group": "Cmc2_1", "property": "point defect", "of": {"defect": "Sb on Sn's site"}, "method": {"name": "DD-RSH-CAM supercell at one k-point, with the atoms held where r²SCAN+rVV10 left them after a search in PBEsol, and corrected for its size", "program": "VASP 6.6.1, with our DFT code for the band gap and the permittivities, and pydefect 0.10.1 for the correction", "known_error": "Seventeen donors' levels were 0.19 eV from measured ones on average, but the six deeper than 0.1 eV were 0.4 off and the worst 1.7."}, "notes": ["Those differ slightly, which adds to the error of any difference between the runs, and can by itself fail a check.", "Only the nearest neighbours are listed, so longer bonds may be left out.", "The remaining notes are on the crystal's structure and ground state.", "The ground state's two gaps alone don't show whether spin–orbit coupling has inverted the bands.", "r²SCAN+rVV10 puts Cu's and Ag's filled d levels too high, so such a compound's gap is typically 0.6 to 1.1 eV too narrow, and can close."], "caution": "Some of these results are doubtful; see the notes after them.", "structure": {"cell": {"a": 13.449, "b": 7.629, "c": 7.246}, "sites": [["Ag", "8b", 0.1559, 0.1683, 0], ["Sn", "4a", 0, 0.3402, 0.494], ["Te", "8b", 0.1681, 0.1746, 0.379], ["Se", "4a", 0, 0.3385, 0.8631]], "relaxed_in": "r²SCAN+rVV10", "starting_structure": "a calculated one from the Alexandria database"}, "values": {"host_band_gap_eV": 0.67, "stable_charges": [0, -1], "further_charges_may_be_stable": true, "transition_levels": [{"charges": "0/-1", "above_valence_band_eV": null, "below_conduction_band_eV": null}]}, "ground_state": {"method": "r²SCAN+rVV10", "program": "our DFT code", "energy_above_hull_meV_per_atom": 58, "magnetic_order": "none"}, "notes_on_the_results": {"notes": ["Charges from +1 to −1 were calculated, in a supercell of 48 atoms whose images lie 10.5 Å apart. There, at one mean-value k-point, away from Γ, VASP relaxed ten defect structures with PBEsol, and then, with r²SCAN+rVV10, the best at each charge that the defect held. A relaxation stops, often at its first step in the second functional, once it is predicted to gain under 4 meV more in the first or 8 meV in the second, and that gain is counted. One that runs out of steps may have up to 50 meV left. The size correction (after Kumagai and Oba) uses a static permittivity of 12.0 to 14.3 by axis, from our DFT code's perturbation theory with r²SCAN. That functional gives this crystal a direct gap of only 0.20 eV, so the permittivity is a rough one, from a coarse k-mesh that avoids the points of high symmetry.", "VASP then ran DD-RSH-CAM on two of the defect's structures and on the perfect cell, with the atoms held. Those are the states that were stable in r²SCAN or might become so, and the hybrid hasn't tested any other charge. The valence-band top is the perfect cell's highest level, moved by r²SCAN's step from its k-point to the true top, and the gap of 0.7 eV is DD-RSH-CAM's by our DFT code. These values leave out spin–orbit coupling, which narrows the ground state's gap by 0.09 eV. DD-RSH-CAM's share of exact exchange falls from 100% at short range to 8% at long range, which is the inverse of the crystal's electronic permittivity, and is half way between at 0.4 Å.", "A carrier is widely spread in the hybrid. In so small a cell its exchange with itself and the size correction then make its level too deep, so that isn't settled. In our tests such acceptors came out 0.15 to 0.35 eV deeper than measured.", "As the Fermi level rises through the gap, the defect's charge goes from 0 to −1. (0/−1) isn't settled, and came out 0.24 eV above the valence-band top and 0.42 eV below the conduction-band bottom. No positive state was found to be stable in the gap.", "Counting from the valence-band top, the study from r²SCAN+rVV10's energies, in HSE06's gap of 0.5 eV, has (0/−1) shallow, about 0.082 eV from the valence-band top by a hydrogen-like model. Not all of that study's levels are settled.", "At a charge of 0, with one unpaired electron and 33% of the atoms' spin on one Se and two Te, it has 2 Se at 2.71 to 2.97 Å and 2 Te at 2.80 Å, where Sn had 2 Se at 2.63 to 2.67 Å and 2 Te at 2.72 Å, and lies 0.3 Å off the site. At a charge of −1, it has 2 Se at 2.73 to 3.03 Å and 2 Te at 2.83 Å, where Sn had 2 Se at 2.63 to 2.67 Å and 2 Te at 2.72 Å, and lies 0.5 Å off the site.", "At a charge of 0 a carrier has a wide orbital, which in so small a cell gains up to 0.13 eV too much by exchange with itself, so it may be bound that much less.", "The study in r²SCAN has this doubt. By a count of its electrons it could be a donor, but no run at a positive charge gave a state that is counted. r²SCAN's valence band lies above HSE06's, and may cover a donor level. So any level near that band may be wrong, and a positive charge may be stable."]}, "run_times": {"this_property": ["Our DFT code, r²SCAN DFPT permittivity and Born charges with their ground state (12 atoms, 5×5×5 k-mesh, 576-point k-mesh for the density and further k-points of its own for the field's response): 3.0 min on 16 vCPUs (AMD EPYC).", "Our DFT code, RPA@r²SCAN dielectric matrix at one q-point with its ground state (12 atoms, 2 k-points, 1,551 empty bands, 150 eV screening cutoff): 53 s on 16 vCPUs (AMD EPYC).", "Our DFT code, DD-RSH-CAM single point, 2 runs (12 atoms, 48 k-points): 4.8 to 6.0 min each on 16 vCPUs (AMD EPYC).", "Our DFT code, DD-RSH-CAM's screened stand-in single point with band energies, 2 runs (12 atoms, 48 k-points): 4.7 min (bands at 2 k-points) and 6.0 min (bands at 4 k-points) on 16 vCPUs (AMD EPYC).", "Our DFT code, r²SCAN single point, 2 runs (12 atoms): 32 s (36 k-points) and 43 s (5×5×5 k-mesh) on 4 vCPUs (Intel Xeon).", "Our DFT code, r²SCAN single point with band energies, 2 runs (12 atoms, 72 k-points): 37 s (bands at 11 k-points) and 3.5 min (bands at 76 k-points) on 4 vCPUs.", "Our DFT code, HSE06 single point with band energies, 2 runs (12 atoms, 48 k-points): 4.6 min (bands at 2 k-points) and 5.1 min (bands at 4 k-points) on 16 vCPUs (AMD EPYC).", "Our DFT code, HSE06 single point (12 atoms, 48 k-points): 3.4 min on 16 vCPUs (AMD EPYC).", "Our DFT code, r²SCAN single point with band energies (12 atoms, 64 k-points, bands at 4 k-points): 21 s on 4 vCPUs (AMD EPYC).", "Our DFT code, r²SCAN DFPT permittivity and Born charges with their ground state (12 atoms, 3×3×3 k-mesh): 3.4 min on 16 vCPUs (AMD EPYC).", "Our DFT code, r²SCAN DFPT Γ-point phonons with their ground state (12 atoms, 3×3×3 k-mesh): 40 min on 16 vCPUs (AMD EPYC).", "pydefect, finite-size charge corrections, 10 runs: 2 to 3 s each on 4 vCPUs (AMD EPYC), summing to 21 s.", "Its runs, timed or not, include those on the perfect crystal, and the semilocal search for the defect's structures."]}}